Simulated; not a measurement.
{"title": "First ligand exchange, on hydroxylated β-Ga₂O₃(010), with 5.8 terminal OH and 5.8 bridging OH per nm²: InCl₃ monomer binds at O–H and loses Cl as HCl", "sort": "first ligand exchange", "process": "Steps of this sort occur in a precursor's half-cycle of atomic layer deposition. These molecules and this surface are one of many combinations that were calculated for comparison, and need not be a working process.", "equation": "O–H* + InCl₃ → O–InCl₂* + HCl", "notation": "A star marks what is bound to the surface. InCl₃ arrives as a monomer. Such compounds can form dimers or chains, and the energies leave out what it takes to part those.", "surface": "hydroxylated β-Ga₂O₃(010), with 5.8 terminal OH and 5.8 bridging OH per nm²", "molecules": ["InCl₃, indium trichloride", "HCl, hydrogen chloride"], "series": [{"series": "on several surfaces: InCl₃ monomer binds at X–H and loses Cl as HCl", "what_changes": "the surface", "here": "hydroxylated β-Ga₂O₃(010), with 5.8 terminal OH and 5.8 bridging OH per nm²"}, {"series": "on hydroxylated β-Ga₂O₃(010), with 5.8 terminal OH and 5.8 bridging OH per nm²: MCl₃ binds at O–H and loses Cl as HCl", "what_changes": "the central atom M", "here": "In (monomer)"}, {"series": "on hydroxylated β-Ga₂O₃(010), with 5.8 terminal OH and 5.8 bridging OH per nm²: InL₃ binds at O–H and loses L as HL", "what_changes": "the ligand L", "here": "Cl (monomer)"}], "method": {"slab": "The slab was cut from the bulk crystal, with 6 planes, of which the lowest 2 are held. Water was split on it, at places that were sought with the learned potential PET-MAD and ranked in r²SCAN+rVV10. Its back has the same ending, which is held too. The cell has r²SCAN+rVV10's own lattice constants. For this record DFT relaxed all but the 64 held atoms of the slab's 168 (Ga₄₈H₃₂O₈₈), in a periodic cell of 11.59 by 12.21 Å at 104° (1.37 nm²) that is 27.5 Å high.", "dft": "Plane-wave PAW DFT in our DFT code, with a cutoff of 540 eV (around which the plane waves fade out), the Γ point alone, Gaussian smearing of 0.01 eV and a dipole correction. Each gas is one molecule in a box, at the same cutoff. Structures were converged on r²SCAN+rVV10's own forces, to 0.03 eV/Å unless a doubt says otherwise, by our optimiser, in which a learned potential only chooses the next point. Each energy is then a single point with a search for lower electronic states, magnetic ones included. The values in HSE06-D3(BJ), rev-vdW-DF2, RPBE and ωB97M-V are such single points on r²SCAN+rVV10's structures, and not those methods' own minima or saddles. RPBE has no dispersion term, so can put a state that dispersion binds, as it does a large adsorbed molecule, far too high.", "search": "Paths were searched with the potential PET-MAD (PET-MAD-S 1.6, learned from r²SCAN without spin), with D3(BJ) added. From 32 choices of reacting atoms it relaxed 160 poses with the bonds half made, tried to climb from 32 of them to saddles, and drove the bonds from 20 other starts, and found 12 paths, repeats included. The choices were of these sorts: at an OH bonded to one Ga, with that group's own hydrogen; at an OH bonded to one Ga, with the proton of a neighbour, an OH bonded to one Ga; at an OH bonded to one Ga, with the proton of a neighbour, an OH bonded to two Ga; at an OH bonded to two Ga, with that group's own hydrogen, from a start that also touches an OH bonded to one Ga; at an OH bonded to one Ga, with that group's own hydrogen, from a start that also touches an OH bonded to two Ga. A second learned potential made 177 further searches for saddles and relaxed 200 poses of the adsorbed gas. 4 of the lowest paths were then tried in DFT. The record gives one that runs downhill from the gas if there is one, and otherwise the lowest, preferring those without side reactions. A lower path, or another reaction altogether, may exist. Any barrier between the gas and the path's start wasn't searched for in DFT.", "zero_point_terms": "They are harmonic, from the vibrations of 11 atoms at and around the reacting bonds, with all the others held. Each is for r²SCAN+rVV10's own states, and needn't suit a method whose value is between others.", "warnings": "The optimiser's points go through the program's interface for dynamics, which can warn of a trajectory's energy whenever the search jumps to an unrelated structure. A real change of electronic state at a given structure shows against its single point, and is then listed as a doubt."}, "known_errors": ["This sort of step missed our check against measurements. Against 4 measured apparent activation energies, of silanes with silica's OH and of water with Al–CH₃, with zero-point terms added, r²SCAN+rVV10 was off by 0.27 eV on average (31% of their mean size), and too low in 2. On the same structures the error was 0.26 eV (30%) in HSE06-D3(BJ), 0.28 eV (33%) in rev-vdW-DF2, 0.48 eV (56%) in RPBE. Of 5 differences over 0.3 eV between those cases, r²SCAN+rVV10 had the right sign in 3, and was off by 0.45 eV (55%) on average. One reference was measured in supercritical CO₂, and one is our slope through two measured rates. No barrier of a metal precursor, or on a nitride, was checked. As a rough test of energies, one molecule's ligand exchanges in r²SCAN+rVV10 released this share of a whole cycle's measured heat, which includes the film's condensation: 72% for Al₂O₃.", "In 97 random steps of this kind, searched with one potential, a second search with twice the tries found a path more than 0.1 eV lower, or one with no barrier, in 16, where barriers averaged 0.9 eV. Three slower ones hadn't ended, and neither search can find a mechanism that wasn't among its routes.", "On our structures, mostly of non-metals, VASP's single points repeated 133 of r²SCAN+rVV10's barriers to 0.008 eV on average (1% of their mean size), and 159 reaction energies to 0.012 eV (1%). A finer k-mesh moved such values by under 0.01 eV on average (under 1%), and by 0.17 eV at most.", "Energies are electronic ones, extrapolated to no smearing, with no zero-point, thermal or entropy terms and no spin–orbit coupling. They hold for this slab and coverage, and the slab's size wasn't varied for this case."], "doubts": ["Some of these results are doubtful; see the notes after them."], "reacting_bonds": {"site_and_mechanism": "at an OH bonded to one Ga, with the proton of a neighbour, an OH bonded to two Ga", "bonds_to_form": ["H145–Cl171", "In169–O160"], "bonds_to_break": ["O134–H145"], "bonds_free_to_break_or_stay": ["In169–Cl171"]}, "outcome": "No saddle was found. The atoms were dragged into the product's bonding, and fell out of it when they were let go. So as far as it was followed, the step needs only the rise to the products apart. The rest of the way to the gas wasn't calculated.", "values": [{"quantity": "rise with no saddle", "definition": "The energy of the products apart less that of the adsorbed complex. r²SCAN+rVV10 found no saddle on the way. The other methods didn't test for one.", "eV": {"r²SCAN+rVV10": 2.81, "HSE06-D3(BJ)": 2.68, "rev-vdW-DF2": 2.39, "RPBE": 1.35, "ωB97M-V": 2.73}, "agreement": "The slab's 4 methods with dispersion span 0.42 eV, or 15% of r²SCAN+rVV10's value.", "zero_point_term_to_add_eV": {"r²SCAN+rVV10": -0.15}}, {"quantity": "adsorption energy", "definition": "The energy of the adsorbed complex less that of the reactants apart. It's negative where the gas binds, before it reacts. Places near the reacting sites were searched, and DFT also began from the lowest pose of a separate search over the whole face.", "eV": {"r²SCAN+rVV10": -2.73, "HSE06-D3(BJ)": -2.6, "rev-vdW-DF2": -2.17, "RPBE": -0.62, "ωB97M-V": -2.65}, "agreement": "The slab's 4 methods with dispersion agree on the sign, and span 0.56 eV, or 21% of r²SCAN+rVV10's value. RPBE, without dispersion, has the same sign as r²SCAN+rVV10.", "zero_point_term_to_add_eV": {"r²SCAN+rVV10": 0.03}}, {"quantity": "reaction energy", "definition": "The energy of the products apart less that of the reactants apart. It's negative where the step releases energy. The surface after was relaxed from this path's end, and may not be in its lowest form.", "eV": {"r²SCAN+rVV10": 0.08, "HSE06-D3(BJ)": 0.08, "rev-vdW-DF2": 0.22, "RPBE": 0.73, "ωB97M-V": 0.08}, "agreement": "The slab's 4 methods with dispersion agree on the sign, and span 0.14 eV. RPBE, without dispersion, has the same sign as r²SCAN+rVV10.", "zero_point_term_to_add_eV": {"r²SCAN+rVV10": -0.13}}, {"quantity": "reaction energy to the lowest product found", "definition": "The same equation's energy, to the lowest product of a separate search over sites and conformers, which a learned potential proposed and DFT relaxed. No path to that product was calculated. This case's series take this value. Its route or site, before it relaxed: at an OH bonded to two Ga, with that group's own hydrogen, from a start that also touches an OH bonded to one Ga. In it O135 is bonded to Ga109, Ga127 and In169; O155 is bonded to H161, Ga127 and In169; In169 is bonded to O135, O153, O155, Cl172 and Cl171.", "eV": {"r²SCAN+rVV10": -1.61, "HSE06-D3(BJ)": -1.56, "rev-vdW-DF2": -1.2, "RPBE": -0.43, "ωB97M-V": -1.59}, "agreement": "The slab's 4 methods with dispersion agree on the sign, and span 0.41 eV, or 25% of r²SCAN+rVV10's value. RPBE, without dispersion, has the same sign as r²SCAN+rVV10."}], "states": {"about": "All of these are r²SCAN+rVV10's, unless a key names another method. An atom's number is its place in the cell, and a bonded neighbour is any atom within about 1.3 times the sum of the covalent radii, which at a saddle can be a mere contact. Energies count from the surface before the step, with any arriving gas far away. Stiff vibrations are the harmonic ones above 1300 cm⁻¹, of the atoms around the reacting bonds alone. A slab's gap and edges are those of the whole thin slab at its k-points, surface states and underside included, so they aren't the material's own. Where a molecule has no bound empty level, its LUMO is a state of its box. The dipole is the whole cell's, and is positive where its positive end is on top.", "in_order": [{"state": "the surface before the step", "is": "a minimum", "lengths_Å": {"O134–H145": 0.98}, "stiff_vibrations_per_cm": [3549, 3764], "bonded_neighbours_Å": {"O134": "H145 0.98, Ga141 1.87, Ga124 1.96", "H145": "O134 0.98", "O160": "H165 0.97, Ga144 1.80"}, "bader_charges_e": {"O134": -1.3, "H145": 0.62, "O160": -1.25}, "gap_eV": {"r²SCAN+rVV10": 3.46, "HSE06-D3(BJ)": 4.69}, "band_edges_from_the_vacuum_eV": {"r²SCAN+rVV10": {"highest_filled": -6.92, "lowest_empty": -3.46}, "HSE06-D3(BJ)": {"highest_filled": -7.78, "lowest_empty": -3.09}}, "dipole_e_Å": -0.04}, {"state": "the arriving gas", "is": "a molecule of InCl₃", "lengths_Å": {"In169–Cl171": 2.3}, "bonded_neighbours_Å": {"In169": "Cl172 2.30, Cl170 2.30, Cl171 2.30", "Cl171": "In169 2.30"}, "bader_charges_e": {"In169": 1.62, "Cl171": -0.54}, "homo_lumo_gap_eV": {"r²SCAN+rVV10": 4.79, "HSE06-D3(BJ)": 5.73}}, {"state": "the adsorbed complex", "is": "a minimum off the path, the lowest that was found with the gas whole, which may lie at another site", "energy_eV": -2.73, "lengths_Å": {"In169–Cl171": 2.5, "In169–O153": 2.2, "In169–O155": 2.27}, "stiff_vibrations_per_cm": [3620, 3736], "bonded_neighbours_Å": {"O153": "H167 0.96, Ga125 1.91, In169 2.20", "O155": "H161 0.96, Ga127 1.97, In169 2.27", "In169": "O153 2.20, O155 2.27, O135 2.33, Cl170 2.34, Cl171 2.50, Cl172 2.54", "Cl171": "In169 2.50, Ga126 2.74"}, "bader_charges_e": {"O153": -1.26, "O155": -1.26, "In169": 1.84, "Cl171": -0.66, "sum over the atoms from the gas": -0.07}, "gap_eV": {"r²SCAN+rVV10": 3.48, "HSE06-D3(BJ)": 4.69}, "dipole_e_Å": -0.71, "other_bonds_since_the_reactants": "Ga126–Cl171, Ga127–Cl172, O135–In169, O153–In169 and O155–In169 formed"}, {"state": "the path's start", "is": "a minimum", "energy_eV": -2.21, "lengths_Å": {"H145–Cl171": 2.15, "In169–O160": 2.22, "O134–H145": 0.98, "In169–Cl171": 2.46}, "other_bonds_since_the_reactants": "O158–In169 formed"}, {"state": "the path's end", "is": "no minimum, but the point to which the atoms were dragged", "energy_eV": -1.42, "lengths_Å": {"H145–Cl171": 1.52, "In169–O160": 2.13, "O134–H145": 1.33, "In169–Cl171": 2.59}, "other_bonds_since_the_reactants": "O158–In169 formed"}, {"state": "the surface after the step", "is": "a minimum", "lengths_Å": {"In169–O160": 2.07}, "stiff_vibrations_per_cm": [2852], "bonded_neighbours_Å": {"O134": "Ga141 1.77, Ga124 1.82", "O160": "H165 1.01, Ga144 1.86, In169 2.07", "In169": "O160 2.07, O158 2.10, Cl172 2.32, Cl170 2.33"}, "bader_charges_e": {"O134": -1.3, "O160": -1.31, "In169": 1.82}, "gap_eV": {"r²SCAN+rVV10": 2.69, "HSE06-D3(BJ)": 3.86}, "band_edges_from_the_vacuum_eV": {"r²SCAN+rVV10": {"highest_filled": -6.48, "lowest_empty": -3.79}, "HSE06-D3(BJ)": {"highest_filled": -7.28, "lowest_empty": -3.42}}, "dipole_e_Å": -0.25, "other_bonds_since_the_reactants": "O158–In169 formed"}, {"state": "the leaving gas", "is": "a molecule of HCl", "lengths_Å": {"H145–Cl171": 1.28}, "stiff_vibrations_per_cm": [2971], "bonded_neighbours_Å": {"H145": "Cl171 1.28", "Cl171": "H145 1.28"}, "bader_charges_e": {"H145": 0.29, "Cl171": -0.29}, "homo_lumo_gap_eV": {"r²SCAN+rVV10": 7.77, "HSE06-D3(BJ)": 8.29}}]}, "structures": {"about": "Positions in Å of the reacting groups and the atoms that hold them, with the vacuum along +z. The slab is periodic in its plane, so two bonded atoms may be printed a cell apart. The minima and saddles are r²SCAN+rVV10's.", "the path's start": "Ga124 7.23 1.88 14.22; O134 5.86 2.02 15.60; Ga141 4.26 1.10 15.81; Ga144 7.29 -1.06 15.77; H145 6.21 2.38 16.44; O158 9.89 -0.02 17.24; O160 7.16 -0.17 17.37; H165 6.21 -0.05 17.61; In169 8.53 0.99 18.68; Cl170 10.58 2.19 19.20; Cl171 7.26 3.04 18.21; Cl172 7.93 -0.30 20.53", "the surface after the step": "Ga124 7.11 1.90 14.31; O134 5.83 2.23 15.55; Ga141 4.39 1.21 15.78; Ga144 7.28 -1.12 15.73; O158 10.04 0.06 17.26; O160 7.07 -0.31 17.39; H165 6.10 -0.07 17.53; In169 8.54 0.27 18.72; Cl170 8.55 2.51 19.32; Cl172 8.81 -1.48 20.22"}, "notes_on_the_results": {"doubts": ["This path's product lies 1.7 eV above the lowest that was found in r²SCAN+rVV10, so the rise to it is this path's alone, and the step's may be far lower."]}, "run_times": ["search for the step's paths with the learned potential PET-MAD and D3(BJ) (172 atoms): 9,157 s on 16 vCPUs (AMD EPYC).", "first guesses at the step's saddles with the learned potential PET-MAD and D3(BJ) (172 atoms): 794 s on 16 vCPUs (AMD EPYC).", "searches for saddles and their ends with a learned potential, and not DFT, 3 runs (172 atoms): 36 to 422 s each on one shared H100.", "turning groups about their bonds, with no energies: 4 s on 4 vCPUs (AMD EPYC).", "relaxations with a learned potential, and not DFT, 2 runs (170 to 172 atoms): 37 to 42 s each on one shared H100.", "checks of the proposed structures with the learned potential PET-MAD and D3(BJ), 2 runs (172 atoms): 66 to 362 s each on 8 vCPUs (AMD EPYC, Intel Xeon).", "r²SCAN+rVV10 relaxation in our DFT code, with the learned potential PET-MAD choosing the steps, 11 runs (168 to 172 atoms): 39 to 463 s each on 16 vCPUs (AMD EPYC, AMD EPYC 9755, Intel Xeon).", "r²SCAN+rVV10 single point in our DFT code, with a search for lower electronic states, 13 runs (168 to 172 atoms): 55 to 160 s each on 16 vCPUs (AMD EPYC, AMD EPYC 9755, Intel Xeon).", "r²SCAN+rVV10 relaxation of a molecule in our DFT code, with the learned potential PET-MAD choosing the steps, 2 runs (2 to 4 atoms): 45 to 46 s each on 8 vCPUs (Intel Xeon).", "r²SCAN+rVV10 single point of a molecule in our DFT code, with a search for lower electronic states, 2 runs (2 to 4 atoms): 48 to 51 s each on 8 vCPUs (Intel Xeon).", "r²SCAN+rVV10 search for saddles and their ends in our DFT code, with the learned potential PET-MAD choosing the steps (172 atoms): 3,781 s on 16 vCPUs (Intel Xeon).", "search for the lowest product with the learned potential PET-MAD and D3(BJ) (172 atoms): 829 s on 16 vCPUs (AMD EPYC).", "relaxations with the learned potential PET-MAD and D3(BJ) (170 atoms): 235 s on 16 vCPUs (AMD EPYC).", "rev-vdW-DF2 single point in our DFT code, with a search for lower electronic states, 2 runs (168 to 170 atoms): 60 to 74 s each on 16 vCPUs (AMD EPYC, Intel Xeon 6975P-C).", "RPBE single point in our DFT code, with a search for lower electronic states, 2 runs (168 to 170 atoms): 44 to 49 s each on 16 vCPUs (AMD EPYC, Intel Xeon).", "HSE06-D3(BJ) single point in our DFT code, with a search for lower electronic states (170 atoms): 26 s on one H100.", "ωB97M-V single point in our DFT code, with a search for lower electronic states (170 atoms): 43 s on one H100.", "rev-vdW-DF2 single point of a molecule in our DFT code, with a search for lower electronic states, 2 runs (2 to 4 atoms): 25 to 30 s each on 8 vCPUs (Intel Xeon).", "RPBE single point of a molecule in our DFT code, with a search for lower electronic states, 2 runs (2 to 4 atoms): 11 to 14 s each on 8 vCPUs (Intel Xeon).", "HSE06-D3(BJ) single point of a molecule in our DFT code, with a search for lower electronic states, 2 runs (2 to 4 atoms): 21 to 22 s each on 8 vCPUs (Intel Xeon).", "ωB97M-V single point of a molecule in our DFT code, with a search for lower electronic states, 2 runs (2 to 4 atoms): 66 to 89 s each on 8 vCPUs (Intel Xeon).", "HSE06-D3(BJ) single point in our DFT code, with a search for lower electronic states (168 atoms): 18 s on one H200.", "ωB97M-V single point in our DFT code, with a search for lower electronic states (168 atoms): 33 s on one H200.", "rev-vdW-DF2 single points on 2 structures in our DFT code, with a search for lower electronic states (172 atoms): 284 s on 16 vCPUs (AMD EPYC 9755).", "RPBE single points on 2 structures in our DFT code, with a search for lower electronic states (172 atoms): 197 s on 16 vCPUs (AMD EPYC 9755).", "HSE06-D3(BJ) single points on 2 structures in our DFT code, with a search for lower electronic states (172 atoms): 1,193 s on 16 vCPUs (AMD EPYC 9755).", "ωB97M-V single points on 2 structures in our DFT code, with a search for lower electronic states (172 atoms): 4,515 s on 16 vCPUs (AMD EPYC 9755).", "r²SCAN+rVV10 force constants by finite differences in our DFT code, 3 runs (168 to 172 atoms): 538 to 1,445 s each on 16 vCPUs (AMD EPYC, AMD EPYC 9755).", "r²SCAN+rVV10 force constants by finite differences in our DFT code, 2 runs (2 to 4 atoms): 76 to 190 s each on 8 vCPUs (Intel Xeon)."]}